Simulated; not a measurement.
{"formula": "Y2Ni3Si5", "space_group": "Ibam", "property": "pair of antisites", "of": {"defect": "Ni and Si on each other's sites", "charge": 0}, "method": {"name": "r²SCAN supercell, relaxed in a fixed cell", "program": "dft", "known_error": "It wasn't checked against measurement; in our tests larger cells changed it by up to 0.52 eV, and may change it by more where the two atoms aren't neighbours or leave their sites."}, "notes": ["Two nearby atoms of unlike elements, from among Ni, Si and Y, were exchanged in a supercell of 60 atoms that repeats every 9.6 Å, and all atoms were relaxed in the fixed cell.", "An element's sites are numbered in the order in which the structure lists them."], "structure": {"cell": {"a": 9.553, "b": 11.052, "c": 5.637}, "sites": [["Y", "8j", 0.2371, 0.3693, 0], ["Ni", "4a", 0, 0, 0.25], ["Ni", "8j", 0.1136, 0.6334, 0], ["Si", "4b", 0.5, 0, 0.25], ["Si", "8g", 0, 0.236, 0.25], ["Si", "8j", 0.1503, 0.108, 0]], "relaxed_in": "r²SCAN", "starting_structure": "a calculated one from the Materials Project"}, "values": {"energy_to_exchange_two_nearby_atoms_eV": 1.18}, "ground_state": {"method": "r²SCAN", "program": "dft", "energy_above_hull_meV_per_atom": 0, "magnetic_order": "none"}, "notes_on_the_results": {"notes": ["The cheapest pair that stays exchanged is Ni2–Si2 (2.29 Å), whose exchange takes 1.18 eV.", "The mean distance to the atoms that were nearest to each site goes from 2.29 to 2.39 Å with Si on Ni2's site (4 Si and 1 Ni, which end at 2.24 to 2.48 Å) and from 2.37 to 2.36 Å with Ni on Si2's site (3 Si and 1 Ni, which end at 2.24 to 2.53 Å).", "A learned potential (PET-OMat) gave DFT its first guesses, and found no other low minimum by pushing the atoms around this pair, leaving aside any in which it goes back. Also relaxed: Ni2–Si3 (2.27 Å), 0.60 eV higher; Ni1–Si2 (2.61 Å), 0.68 eV higher; Ni1–Si3 (2.34 Å), 1.03 eV higher; Si2–Y (4.97 Å), 4.66 eV higher; Si2–Y (3.05 Å), 4.74 eV higher; Si2–Y (3.11 Å), 4.96 eV higher; Ni2–Y (5.26 Å), 5.41 eV higher. Part of that comparison is only on the relaxation's coarser k-points. Ni2–Y (3.06 Å), Ni2–Y (3.35 Å), Ni2–Y (3.15 Å) and Ni2–Y (2.97 Å) don't count, since on relaxing one of the two atoms goes back to its own site. Further pairs were relaxed only with that potential, which puts Ni2–Si1 (2.31 Å), Ni1–Si1 (4.78 Å), Si3–Y (2.85 Å) and 7 more higher, though it can misrank them."]}, "run_times": {"this_property": ["The learned potential PET-OMat, relaxations of a supercell with an antisite pair, 2 runs (60 atoms): 56 s (5 defect positions) and 87 s (17 defect positions) on 16 vCPUs (AMD EPYC).", "r²SCAN relaxation in a fixed cell, 14 runs (60 atoms, 3×3×3 k-mesh): from 44 s (4 steps) to 3.7 min (19 steps) on 16 vCPUs (AMD EPYC), summing to 23 min.", "r²SCAN single point, 27 runs: from 23 s (20 atoms, 540 k-points) to 4.1 min (60 atoms, 180 k-points) on 16 vCPUs (AMD EPYC), summing to 43 min.", "r²SCAN single point (20 atoms, 81 k-points): 17 s on 4 vCPUs (AMD EPYC).", "Together these used 18 vCPU-hours.", "Its runs, timed or not, include those on the perfect crystal."]}}